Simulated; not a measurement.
{"formula": "Y3Au2Al", "space_group": "P4/mmm", "property": "surface energy and work function", "of": {"face": "(1 0 3)", "termination": "Y3Au2Al, with Y3Au2Al at 2.55 Å beneath it as cut"}, "method": {"name": "r²SCAN on a slab", "program": "dft", "known_error": "In our r²SCAN tests, work functions were 0.2 eV too low on average and up to 0.7 (37 faces of 16 crystals), and five elements' mean surface energies within 21% of measurement; compounds' are untested."}, "notes": ["The surface stress is rough: in our test on one face of a metal, it went from 0.8 to 1.9 N/m with the mesh and the thickness.", "The cut breaks 14.6 Y–Au (3.06 to 3.15 Å), 9.1 Y–Y (3.58 to 3.59 Å), 7.3 Y–Al (3.14 Å) and 3.7 Au–Au (3.58 Å) bonds per nm², for the two new faces together.", "The slab is bare and stoichiometric. A learned potential (PET-OMat) chose its cut and starting positions, from which r²SCAN relaxed it. A reconstruction may have been missed, and no other thickness was tried.", "The values leave out spin–orbit coupling."], "structure": {"cell": {"a": 3.579, "c": 10.884}, "sites": [["Y", "1a", 0, 0, 0], ["Y", "2g", 0, 0, 0.3296], ["Au", "2h", 0.5, 0.5, 0.1717], ["Al", "1d", 0.5, 0.5, 0.5]], "relaxed_in": "r²SCAN", "starting_structure": "a calculated one from the Alexandria database", "slab": {"atoms": 30, "thickness_A": 12.7, "surface_cell": {"a": 3.58, "b": 15.29, "gamma": 90.0}}}, "values": {"surface_energy_J_per_m2": 1.09, "work_function_eV": 3.48, "tensile_surface_stress_averaged_over_directions_N_per_m": 1.5, "outer_atoms_move_out_from_slab_middle_A": {"Au": {"least": -0.3, "greatest": -0.19}, "Y": {"least": -0.04, "greatest": 0.19}, "Al": -0.01}}, "ground_state": {"method": "r²SCAN", "program": "dft", "energy_above_hull_meV_per_atom": 41, "magnetic_order": "none"}, "run_times": {"this_property": ["The learned potential PET-OMat, first guess at the structure, which DFT may not use (6 atoms): 8 s on 4 vCPUs (AMD EPYC).", "The learned potential PET-OMat, screening and relaxations of candidate slabs, 3 runs (at most 112 atoms): from 13 s (1 face) to 3.0 min (14 faces) on 16 vCPUs, summing to 4.1 min.", "r²SCAN relaxation in a fixed cell, 3 runs (cell with vacuum): from 39 s (30 atoms, 33 k-points, 7 steps) to 78 s (48 atoms, 22 k-points, 6 steps) on 16 vCPUs, summing to 2.9 min.", "r²SCAN relaxation in a fixed cell (6 atoms, 121 k-points, cell with vacuum, 4 steps): 15 s on 4 vCPUs (AMD EPYC).", "r²SCAN single point, 4 runs: from 12 s (12 atoms, 912 k-points) to 71 s (48 atoms, 48 k-points, cell with vacuum) on 16 vCPUs, summing to 2.7 min.", "r²SCAN single point, 4 runs (6 atoms): from 12 s (256 k-points, cell with vacuum) to 41 s (1,664 k-points) on 4 vCPUs (AMD EPYC), summing to 80 s.", "Together these used 2.7 vCPU-hours.", "These runs were for 4 cuts of its faces together."]}}